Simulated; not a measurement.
{"formula": "Ni3RuPt", "space_group": "P-1", "property": "plasma frequency and Fermi velocity", "method": {"name": "r²SCAN", "program": "The DFT code and BoltzTraP2 26.3.1", "known_error": "In our tests on 28 metals, its plasma frequencies missed the measured ones by 13% in the median and were mostly too high, most of all in the magnets Fe and FeSn, at 1.7 and 2.6 times the measured."}, "notes": ["The sums over the Fermi surface are at 300 K, without spin–orbit coupling. The plasma frequency is Drude's, unscreened. All electrons are taken to have one mean free path λ, which isn't calculated. Correlations that make electrons heavier are left out.", "These are the figures of the magnetic order that is given, and can change much with that order.", "The remaining notes are on the crystal's structure and ground state.", "The magnetic orders were compared without spin–orbit coupling, which is strong on Ru, and can change which is lowest.", "r²SCAN can give a metal moments that are too large, or that the real one lacks, and can choose the wrong order."], "caution": "Some of these results are doubtful; see the notes after them.", "values": {"plasma_frequency_eV": 3.22, "rms_fermi_velocity_1e5_m_per_s": 2.0, "resistivity_times_mean_free_path_1e-16_ohm_m2": 10.7, "lowest_plasma_frequency_eV": 2.92, "highest_plasma_frequency_eV": 3.54, "resistivity_times_mean_free_path_along_best_axis_1e-16_ohm_m2": 9.25, "resistivity_times_mean_free_path_along_worst_axis_1e-16_ohm_m2": 12.9, "spin_polarisation_of_current_percent": -5}, "structure": {"cell": {"a": 4.459, "b": 4.53, "c": 6.837, "alpha": 109.34, "beta": 102.81, "gamma": 99.16}, "sites": [["Ni", "2i", 0.2379, 0.3963, 0.0511], ["Ni", "2i", 0.2419, 0.0043, 0.247], ["Ni", "2i", 0.2525, 0.5976, 0.4503], ["Ru", "2i", 0.2569, 0.8047, 0.8578], ["Pt", "2i", 0.2618, 0.2082, 0.6535]], "relaxed_in": "r²SCAN", "starting_structure": "a calculated one from the Alexandria database"}, "ground_state": {"method": "r²SCAN", "program": "dft", "energy_above_hull_meV_per_atom": 104, "magnetic_order": "ferromagnetic"}, "notes_on_the_results": {"notes": ["The plasma frequency is 3.54 eV at 14° from [10−1], 3.18 at 16° from the normal to the bc plane and 2.92 at 9° from b, with a root mean square of 3.22.", "The resistivity times λ is 9.25 × 10⁻¹⁶ Ω m² at 11° from c, 10.6 at 4° from the normal to the bc plane and 12.9 at 9° from b, with a harmonic mean of 10.7.", "The mean plasma frequency is 2.22 eV for the majority spin and 2.33 eV for the minority spin, which add in squares. In these sums the two spins have 0.51 and 0.71 states per eV and atom, with root-mean-square velocities of 2.13 and 1.90 × 10⁵ m/s. With one relaxation time, the current's spin polarisation is 5%, in favour of the minority spin.", "A check of the slopes at some points suggests that the interpolation makes the plasma frequency about 3% too low."]}, "run_times": {"this_property": ["r²SCAN single point with band energies, 74 runs (10 atoms, 960 k-points, spin-polarised): from 45 s to 4.5 min (both of those: bands at 395 k-points) on 16 vCPUs, summing to 2.7 h.", "BoltzTraP2, band interpolation and Boltzmann transport, 3 runs (10 atoms): from 6 s (19 bands, 314 irreducible k-points) to 50 s (21 bands, 2,498 irreducible k-points) on 4 vCPUs (AMD EPYC), summing to 63 s.", "BoltzTraP2, band interpolation and Boltzmann transport, 2 runs (10 atoms, 21 bands): 1.9 min (7,106 irreducible k-points) and 13 min (16,170 irreducible k-points) on 32 vCPUs (AMD EPYC).", "Together these used 52 vCPU-hours."]}}